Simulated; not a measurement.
{"material": "amorphous Ti₀.₉Nb₀.₁O₂.₀₅ on GaN", "family": "amorphous insulators on GaN and silicon carbide", "design": {"channel": "GaN", "host": "Ti", "guest": "Nb", "share": 0.1, "nitrogen": 0}, "what": "one periodic stack of amorphous Ti₀.₉Nb₀.₁O₂.₀₅ and GaN(0001), with two interfaces", "formula": "Ga120Nb4Ti32H18N120O83", "method": "Quenched from the melt with the learned potential PET-MAD, and partly relaxed in r²SCAN with the channel's inner planes held. The barriers use this stack's line-up, HSE06 edges for the channel, and dielectric-dependent PBE0 edges for the vibrating glass. The channel is two mirrored halves, whose backs are capped with hydrogen and face each other across a gap.", "check_against_measurements": {"summary": "Barriers for holes were compared with 18 photoemission values from three groups, mostly of simple oxides on GaN. A change of insulator within one group's values was 0.63 eV off, against 1.03 eV for predicting no change, but among the metal oxides alone it was hardly better than predicting no change. Barriers for electrons failed the same check (1.6 eV off, no better than no change), and oxynitrides, the interface's own dipole and the other properties are unchecked.", "properties": {"barrier for holes": {"bar": "missed, with an error in a change of 0.63 eV, where 0.5 was allowed and predicting no change gives 1.03", "least_change_taken_as_resolved": "0.65 eV"}}, "failed": {"barrier for electrons": "an error in a change of 1.63 eV, against a bar of 0.50 and 1.60 for predicting no change"}}, "known_limit": "Against 12 measured cases on GaN and SiC, ten of this method's conduction edges were within about 0.8 eV, as often high as low. MgO's was about 3 eV too low, and that of an oxide of Al and Ti 1.5 eV too high. So a change in the barrier for electrons between insulators was no better than predicting none.", "caveats": ["By our own rule, a cell is partly crystallised if its cations' strongest Bragg peak is over half a perfect crystal's. Glassy ones have 0.15 to 0.4 of it, and some lie between.", "The hybrid's gaps of these glasses can miss those of real films by about 2 eV either way. Silica's is 9.9 eV against a measured 8.9 (Afanas'ev and Stesmans, 2000), and MgO's barriers on GaN are 2.3 eV for holes and 0.1 for electrons, against a measured 1.2 and 2.8 (Supardan and colleagues, 2019)."], "against_photoemission": "This very pair wasn't compared. In the check's TiO₂ on GaN, the insulator's conduction edge over the channel's valence edge is 0.53 eV above one group's measured value, and the barrier for holes is 0.34 eV above one group's measured value. This design may miss by another amount.", "quench_ps": 14.1, "partly_crystallised": false, "strongest_bragg_peak_of_the_cations": 0.268, "barriers_ev": {"electrons": 0.71, "holes": 0.79}, "r2scan_gap_at_one_k_point_ev": 2.35, "largest_force_left_ev_angstrom": 0.238, "structure_from_learned_potential": {"lattice_angstrom": [[9.567, 5.524, 0.0], [-9.567, 5.524, 0.0], [0.0, 0.0, 46.092]], "sites_fractional": [["Ga", 0.0027, 0.5001, 0.609], ["Ga", 0.1684, 0.834, 0.6072], ["Ga", 0.999, 0.0031, 0.6094], ["Ga", 0.1679, 0.335, 0.6095], ["Ga", 0.3323, 0.6667, 0.6068], ["Ga", 0.335, 0.1712, 0.6091], ["Ga", 0.5009, 0.5021, 0.6067], ["Ga", 0.6672, 0.8353, 0.6073], ["Ga", 0.5003, 0.0022, 0.6089], ["Ga", 0.669, 0.3321, 0.6094], ["Ga", 0.8344, 0.6686, 0.6112], ["Ga", 0.8301, 0.1642, 0.6078], ["N", 0.1657, 0.666, 0.5935], ["N", 0.3353, 0.0053, 0.595], ["N", 0.1664, 0.1678, 0.5953], ["N", 0.3327, 0.5002, 0.5937], ["N", 0.5003, 0.836, 0.5945], ["N", 0.5046, 0.3359, 0.595], ["N", 0.6695, 0.6685, 0.5949], ["N", 0.8329, 0.9994, 0.5937], ["N", 0.665, 0.1661, 0.5939], ["N", 0.8351, 0.5019, 0.5965], ["N", 0.0002, 0.8354, 0.5962], ["N", 0.9992, 0.3304, 0.5952], ["Ga", 0.1662, 0.6662, 0.5518], ["Ga", 0.3341, 0.0012, 0.5525], ["Ga", 0.1665, 0.1669, 0.5528], ["Ga", 0.3328, 0.4996, 0.5519], ["Ga", 0.5003, 0.8342, 0.5522], ["Ga", 0.5009, 0.3332, 0.5525], ["Ga", 0.6677, 0.6671, 0.5525], ["Ga", 0.8336, 0.0001, 0.552], ["Ga", 0.6663, 0.1665, 0.5522], ["Ga", 0.8336, 0.5004, 0.5533], ["Ga", 0.9995, 0.8335, 0.5531], ["Ga", 0.0001, 0.3329, 0.5527], ["N", 0.0, 0.5, 0.5385], ["N", 0.1667, 0.8333, 0.5385], ["N", 0.0, 0.0, 0.5385], ["N", 0.1667, 0.3333, 0.5385], ["N", 0.3333, 0.6667, 0.5385], ["N", 0.3333, 0.1667, 0.5385], ["N", 0.5, 0.5, 0.5385], ["N", 0.6667, 0.8333, 0.5385], ["N", 0.5, 0.0, 0.5385], ["N", 0.6667, 0.3333, 0.5385], ["N", 0.8333, 0.6667, 0.5385], ["N", 0.8333, 0.1667, 0.5385], ["Ga", 0.0, 0.5, 0.496], ["Ga", 0.1667, 0.8333, 0.496], ["Ga", 0.0, 0.0, 0.496], ["Ga", 0.1667, 0.3333, 0.496], ["Ga", 0.3333, 0.6667, 0.496], ["Ga", 0.3333, 0.1667, 0.496], ["Ga", 0.5, 0.5, 0.496], ["Ga", 0.6667, 0.8333, 0.496], ["Ga", 0.5, 0.0, 0.496], ["Ga", 0.6667, 0.3333, 0.496], ["Ga", 0.8333, 0.6667, 0.496], ["Ga", 0.8333, 0.1667, 0.496], ["N", 0.1667, 0.6667, 0.4821], ["N", 0.3333, 1.0, 0.4821], ["N", 0.1667, 0.1667, 0.4821], ["N", 0.3333, 0.5, 0.4821], ["N", 0.5, 0.8333, 0.4821], ["N", 0.5, 0.3333, 0.4821], ["N", 0.6667, 0.6667, 0.4821], ["N", 0.8333, 1.0, 0.4821], ["N", 0.6667, 0.1667, 0.4821], ["N", 0.8333, 0.5, 0.4821], ["N", 0.0, 0.8333, 0.4821], ["N", 1.0, 0.3333, 0.4821], ["Ga", 0.1667, 0.6667, 0.4397], ["Ga", 0.3333, 1.0, 0.4397], ["Ga", 0.1667, 0.1667, 0.4397], ["Ga", 0.3333, 0.5, 0.4397], ["Ga", 0.5, 0.8333, 0.4397], ["Ga", 0.5, 0.3333, 0.4397], ["Ga", 0.6667, 0.6667, 0.4397], ["Ga", 0.8333, 1.0, 0.4397], ["Ga", 0.6667, 0.1667, 0.4397], ["Ga", 0.8333, 0.5, 0.4397], ["Ga", 0.0, 0.8333, 0.4397], ["Ga", 1.0, 0.3333, 0.4397], ["N", 0.0, 0.5, 0.4258], ["N", 0.1667, 0.8333, 0.4258], ["N", 0.0, 0.0, 0.4258], ["N", 0.1667, 0.3333, 0.4258], ["N", 0.3333, 0.6667, 0.4258], ["N", 0.3333, 0.1667, 0.4258], ["N", 0.5, 0.5, 0.4258], ["N", 0.6667, 0.8333, 0.4258], ["N", 0.5, 0.0, 0.4258], ["N", 0.6667, 0.3333, 0.4258], ["N", 0.8333, 0.6667, 0.4258], ["N", 0.8333, 0.1667, 0.4258], ["Ga", 0.0, 0.5, 0.3833], ["Ga", 0.1667, 0.8333, 0.3833], ["Ga", 0.0, 0.0, 0.3833], ["Ga", 0.1667, 0.3333, 0.3833], ["Ga", 0.3333, 0.6667, 0.3833], ["Ga", 0.3333, 0.1667, 0.3833], ["Ga", 0.5, 0.5, 0.3833], ["Ga", 0.6667, 0.8333, 0.3833], ["Ga", 0.5, 0.0, 0.3833], ["Ga", 0.6667, 0.3333, 0.3833], ["Ga", 0.8333, 0.6667, 0.3833], ["Ga", 0.8333, 0.1667, 0.3833], ["N", 0.1667, 0.6667, 0.3695], ["N", 0.3333, 1.0, 0.3695], ["N", 0.1667, 0.1667, 0.3695], ["N", 0.3333, 0.5, 0.3695], ["N", 0.5, 0.8333, 0.3695], ["N", 0.5, 0.3333, 0.3695], ["N", 0.6667, 0.6667, 0.3695], ["N", 0.8333, 1.0, 0.3695], ["N", 0.6667, 0.1667, 0.3695], ["N", 0.8333, 0.5, 0.3695], ["N", 0.0, 0.8333, 0.3695], ["N", 1.0, 0.3333, 0.3695], ["H", 0.3333, 1.0, 0.3473], ["H", 0.1667, 0.1667, 0.3473], ["H", 0.3333, 0.5, 0.3473], ["H", 0.5, 0.8333, 0.3473], ["H", 0.6667, 0.6667, 0.3473], ["H", 0.6667, 0.1667, 0.3473], ["H", 0.8333, 0.5, 0.3473], ["H", 0.0, 0.8333, 0.3473], ["H", 1.0, 0.3333, 0.3473], ["Ga", 0.9985, 0.5055, 0.9988], ["Ga", 0.168, 0.8359, 0.0024], ["Ga", 0.0056, 0.0046, 0.0026], ["Ga", 0.1647, 0.3387, 0.9998], ["Ga", 0.3336, 0.6686, 0.0009], ["Ga", 0.3361, 0.1707, 0.0027], ["Ga", 0.4952, 0.4987, 0.9999], ["Ga", 0.668, 0.836, 0.999], ["Ga", 0.4998, 0.0012, 0.9992], ["Ga", 0.6634, 0.3323, 0.9996], ["Ga", 0.8334, 0.6732, 0.9993], ["Ga", 0.8334, 0.1705, 0.0016], ["N", 0.1672, 0.6686, 0.0141], ["N", 0.3354, 0.0013, 0.0151], ["N", 0.1695, 0.1748, 0.0147], ["N", 0.3311, 0.5016, 0.0145], ["N", 0.5023, 0.8365, 0.0134], ["N", 0.5013, 0.3377, 0.0147], ["N", 0.663, 0.6673, 0.0129], ["N", 0.8346, 0.0013, 0.0136], ["N", 0.6652, 0.1666, 0.0142], ["N", 0.8293, 0.5027, 0.0126], ["N", 0.0006, 0.8349, 0.0152], ["N", 0.9997, 0.3404, 0.0142], ["Ga", 0.1667, 0.6663, 0.0564], ["Ga", 0.3342, 0.9999, 0.0569], ["Ga", 0.1674, 0.1685, 0.0568], ["Ga", 0.3331, 0.4999, 0.0564], ["Ga", 0.5007, 0.8341, 0.056], ["Ga", 0.5009, 0.3345, 0.0566], ["Ga", 0.6661, 0.6666, 0.0557], ["Ga", 0.8329, 0.9997, 0.0563], ["Ga", 0.666, 0.1665, 0.0563], ["Ga", 0.8328, 0.5003, 0.0555], ["Ga", 0.9998, 0.8329, 0.057], ["Ga", 0.0006, 0.335, 0.0563], ["N", 0.0, 0.5, 0.0702], ["N", 0.1667, 0.8333, 0.0702], ["N", 0.0, 0.0, 0.0702], ["N", 0.1667, 0.3333, 0.0702], ["N", 0.3333, 0.6667, 0.0702], ["N", 0.3333, 0.1667, 0.0702], ["N", 0.5, 0.5, 0.0702], ["N", 0.6667, 0.8333, 0.0702], ["N", 0.5, 0.0, 0.0702], ["N", 0.6667, 0.3333, 0.0702], ["N", 0.8333, 0.6667, 0.0702], ["N", 0.8333, 0.1667, 0.0702], ["Ga", 0.0, 0.5, 0.1127], ["Ga", 0.1667, 0.8333, 0.1127], ["Ga", 0.0, 0.0, 0.1127], ["Ga", 0.1667, 0.3333, 0.1127], ["Ga", 0.3333, 0.6667, 0.1127], ["Ga", 0.3333, 0.1667, 0.1127], ["Ga", 0.5, 0.5, 0.1127], ["Ga", 0.6667, 0.8333, 0.1127], ["Ga", 0.5, 0.0, 0.1127], ["Ga", 0.6667, 0.3333, 0.1127], ["Ga", 0.8333, 0.6667, 0.1127], ["Ga", 0.8333, 0.1667, 0.1127], ["N", 0.1667, 0.6667, 0.1266], ["N", 0.3333, 1.0, 0.1266], ["N", 0.1667, 0.1667, 0.1266], ["N", 0.3333, 0.5, 0.1266], ["N", 0.5, 0.8333, 0.1266], ["N", 0.5, 0.3333, 0.1266], ["N", 0.6667, 0.6667, 0.1266], ["N", 0.8333, 1.0, 0.1266], ["N", 0.6667, 0.1667, 0.1266], ["N", 0.8333, 0.5, 0.1266], ["N", 0.0, 0.8333, 0.1266], ["N", 1.0, 0.3333, 0.1266], ["Ga", 0.1667, 0.6667, 0.169], ["Ga", 0.3333, 1.0, 0.169], ["Ga", 0.1667, 0.1667, 0.169], ["Ga", 0.3333, 0.5, 0.169], ["Ga", 0.5, 0.8333, 0.169], ["Ga", 0.5, 0.3333, 0.169], ["Ga", 0.6667, 0.6667, 0.169], ["Ga", 0.8333, 1.0, 0.169], ["Ga", 0.6667, 0.1667, 0.169], ["Ga", 0.8333, 0.5, 0.169], ["Ga", 0.0, 0.8333, 0.169], ["Ga", 1.0, 0.3333, 0.169], ["N", 0.0, 0.5, 0.1829], ["N", 0.1667, 0.8333, 0.1829], ["N", 0.0, 0.0, 0.1829], ["N", 0.1667, 0.3333, 0.1829], ["N", 0.3333, 0.6667, 0.1829], ["N", 0.3333, 0.1667, 0.1829], ["N", 0.5, 0.5, 0.1829], ["N", 0.6667, 0.8333, 0.1829], ["N", 0.5, 0.0, 0.1829], ["N", 0.6667, 0.3333, 0.1829], ["N", 0.8333, 0.6667, 0.1829], ["N", 0.8333, 0.1667, 0.1829], ["Ga", 0.0, 0.5, 0.2254], ["Ga", 0.1667, 0.8333, 0.2254], ["Ga", 0.0, 0.0, 0.2254], ["Ga", 0.1667, 0.3333, 0.2254], ["Ga", 0.3333, 0.6667, 0.2254], ["Ga", 0.3333, 0.1667, 0.2254], ["Ga", 0.5, 0.5, 0.2254], ["Ga", 0.6667, 0.8333, 0.2254], ["Ga", 0.5, 0.0, 0.2254], ["Ga", 0.6667, 0.3333, 0.2254], ["Ga", 0.8333, 0.6667, 0.2254], ["Ga", 0.8333, 0.1667, 0.2254], ["N", 0.1667, 0.6667, 0.2393], ["N", 0.3333, 1.0, 0.2393], ["N", 0.1667, 0.1667, 0.2393], ["N", 0.3333, 0.5, 0.2393], ["N", 0.5, 0.8333, 0.2393], ["N", 0.5, 0.3333, 0.2393], ["N", 0.6667, 0.6667, 0.2393], ["N", 0.8333, 1.0, 0.2393], ["N", 0.6667, 0.1667, 0.2393], ["N", 0.8333, 0.5, 0.2393], ["N", 0.0, 0.8333, 0.2393], ["N", 1.0, 0.3333, 0.2393], ["H", 0.3333, 1.0, 0.2614], ["H", 0.1667, 0.1667, 0.2614], ["H", 0.3333, 0.5, 0.2614], ["H", 0.5, 0.8333, 0.2614], ["H", 0.6667, 0.6667, 0.2614], ["H", 0.6667, 0.1667, 0.2614], ["H", 0.8333, 0.5, 0.2614], ["H", 0.0, 0.8333, 0.2614], ["H", 1.0, 0.3333, 0.2614], ["O", 0.5946, 0.1389, 0.7976], ["O", 0.1891, 0.7077, 0.9137], ["O", 0.3053, 0.9284, 0.6995], ["Ti", 0.5766, 0.9499, 0.8672], ["Nb", 0.9206, 0.4841, 0.7669], ["Ti", 0.2703, 0.3471, 0.8676], ["O", 0.891, 0.9656, 0.8533], ["O", 0.4283, 0.3038, 0.8652], ["Ti", 0.3598, 0.3585, 0.668], ["O", 0.0366, 0.4909, 0.6475], ["O", 0.9397, 0.7767, 0.8524], ["O", 0.0132, 0.6863, 0.7642], ["Ti", 0.5906, 0.3808, 0.723], ["Ti", 0.577, 0.29, 0.7885], ["O", 0.0673, 0.9605, 0.8038], ["O", 0.7327, 0.3746, 0.7588], ["O", 0.3428, 0.2154, 0.6479], ["Ti", 0.5945, 0.6507, 0.7663], ["O", 0.1544, 0.1713, 0.8546], ["O", 0.4929, 0.99, 0.9583], ["O", 0.2084, 0.8305, 0.6454], ["O", 0.8982, 0.5957, 0.9011], ["O", 0.7648, 0.0636, 0.7601], ["O", 0.2601, 0.5928, 0.8149], ["Ti", 0.4099, 0.1377, 0.8784], ["O", 0.2532, 0.7064, 0.7449], ["O", 0.8454, 0.7298, 0.9611], ["Nb", 0.0399, 0.6837, 0.9307], ["Ti", 0.9261, 0.219, 0.7233], ["Ti", 0.8214, 0.9879, 0.6684], ["O", 0.5846, 0.7979, 0.7427], ["O", 0.2014, 0.3635, 0.6496], ["O", 0.6251, 0.6481, 0.6941], ["O", 0.5543, 0.9262, 0.9052], ["O", 0.7593, 0.7826, 0.9023], ["O", 0.6213, 0.2885, 0.9613], ["Ti", 0.5068, 0.8088, 0.937], ["Ti", 0.4483, 0.6879, 0.8262], ["Ti", 0.813, 0.6769, 0.689], ["O", 0.2547, 0.8667, 0.8054], ["O", 0.6051, 0.5091, 0.7514], ["O", 0.0387, 0.0226, 0.9628], ["Ti", 0.1564, 0.7802, 0.7202], ["O", 0.9755, 0.0984, 0.7336], ["Nb", 0.3826, 0.6723, 0.7272], ["O", 0.7471, 0.4967, 0.7027], ["O", 0.3986, 0.5054, 0.8475], ["O", 0.2155, 0.9461, 0.7474], ["O", 0.7776, 0.1018, 0.6986], ["O", 0.4996, 0.0001, 0.6507], ["O", 0.4911, 0.5115, 0.647], ["O", 0.4672, 0.6564, 0.917], ["O", 0.3104, 0.0663, 0.9134], ["Ti", 0.652, 0.1526, 0.6696], ["O", 0.5709, 0.1849, 0.7039], ["O", 0.9194, 0.0582, 0.9207], ["O", 0.4354, 0.3013, 0.8075], ["Ti", 0.1786, 0.0016, 0.9431], ["O", 0.6986, 0.5775, 0.8595], ["O", 0.8557, 0.1933, 0.9626], ["O", 0.4384, 0.3444, 0.702], ["O", 0.6755, 0.2948, 0.6486], ["O", 0.53, 0.8367, 0.8004], ["Ti", 0.497, 0.1482, 0.9401], ["O", 0.5611, 0.2, 0.9028], ["Ti", 0.9006, 0.2822, 0.8703], ["Ti", 0.7678, 0.7845, 0.8625], ["Ti", 0.3309, 0.823, 0.668], ["Ti", 0.7933, 0.9241, 0.7383], ["O", 0.1545, 0.357, 0.9592], ["O", 0.2602, 0.3743, 0.9062], ["O", 0.3435, 0.5334, 0.6939], ["O", 0.165, 0.8487, 0.9617], ["O", 0.091, 0.3719, 0.8553], ["Ti", 0.0609, 0.9876, 0.8431], ["Ti", 0.2698, 0.8522, 0.844], ["O", 0.1999, 0.6659, 0.6929], ["O", 0.3488, 0.677, 0.6468], ["O", 0.4502, 0.4696, 0.9607], ["O", 0.9939, 0.7443, 0.706], ["Ti", 0.1268, 0.8673, 0.781], ["O", 0.7935, 0.799, 0.7618], ["O", 0.6151, 0.8026, 0.8531], ["O", 0.9832, 0.3914, 0.7454], ["O", 0.2162, 0.9718, 0.86], ["O", 0.9678, 0.4527, 0.8029], ["O", 0.6755, 0.8504, 0.9574], ["O", 0.7887, 0.1248, 0.6468], ["O", 0.483, 0.8037, 0.6931], ["Ti", 0.0965, 0.5171, 0.8329], ["O", 0.8338, 0.6742, 0.6511], ["O", 0.3537, 0.6686, 0.961], ["O", 0.6694, 0.8335, 0.6484], ["O", 0.6876, 0.439, 0.8131], ["O", 0.4613, 0.028, 0.8562], ["Ti", 0.5389, 0.4505, 0.8307], ["O", 0.5646, 0.6121, 0.8066], ["Ti", 0.3397, 0.4997, 0.9383], ["Ti", 0.985, 0.2338, 0.9367], ["Ti", 0.5178, 0.6795, 0.6712], ["O", 0.3991, 0.5633, 0.7552], ["O", 0.9406, 0.3164, 0.9081], ["Ti", 0.1531, 0.4842, 0.6727], ["O", 0.3369, 0.1439, 0.9633], ["O", 0.7472, 0.1123, 0.8626], ["O", 0.9708, 0.0202, 0.6485], ["O", 0.8282, 0.88, 0.6998], ["O", 0.0269, 0.867, 0.9192], ["O", 0.481, 0.976, 0.748], ["O", 0.3903, 0.7837, 0.8535], ["Nb", 0.8608, 0.873, 0.9345], ["Ti", 0.5976, 0.9958, 0.7779], ["O", 0.4677, 0.2228, 0.7518], ["Ti", 0.4196, 0.0695, 0.7286], ["Ti", 0.8755, 0.5917, 0.8629], ["O", 0.1015, 0.672, 0.8497], ["O", 0.047, 0.3396, 0.6962], ["O", 0.8806, 0.4224, 0.8562], ["O", 1.0, 0.552, 0.9604]]}, "structure_after_r2scan": {"lattice_angstrom": [[9.567, 5.524, 0.0], [-9.567, 5.524, 0.0], [0.0, 0.0, 46.092]], "sites_fractional": [["Ga", 0.0027, 0.4998, 0.6088], ["Ga", 0.1686, 0.833, 0.607], ["Ga", 0.9989, 0.0006, 0.6091], ["Ga", 0.1682, 0.3345, 0.609], ["Ga", 0.3327, 0.6669, 0.6068], ["Ga", 0.3351, 0.1715, 0.6092], ["Ga", 0.5016, 0.5023, 0.6072], ["Ga", 0.666, 0.8331, 0.6061], ["Ga", 0.5004, 0.002, 0.6094], ["Ga", 0.6683, 0.3324, 0.6087], ["Ga", 0.8346, 0.6655, 0.6101], ["Ga", 0.8286, 0.1635, 0.6086], ["N", 0.1662, 0.6654, 0.5933], ["N", 0.3357, 0.0053, 0.5952], ["N", 0.1662, 0.1669, 0.5953], ["N", 0.3338, 0.5004, 0.5938], ["N", 0.4998, 0.8361, 0.5943], ["N", 0.5038, 0.3363, 0.5948], ["N", 0.6698, 0.6671, 0.5945], ["N", 0.833, 0.9998, 0.5938], ["N", 0.6648, 0.1652, 0.5941], ["N", 0.8355, 0.4996, 0.5956], ["N", 0.0004, 0.8337, 0.5957], ["N", 0.9985, 0.3292, 0.5955], ["Ga", 0.1663, 0.6661, 0.5518], ["Ga", 0.3344, 0.0014, 0.5527], ["Ga", 0.1666, 0.1668, 0.5528], ["Ga", 0.3331, 0.4998, 0.552], ["Ga", 0.4999, 0.8343, 0.5521], ["Ga", 0.5007, 0.3335, 0.5525], ["Ga", 0.6675, 0.6665, 0.5522], ["Ga", 0.8338, 0.0006, 0.5521], ["Ga", 0.6663, 0.1662, 0.5523], ["Ga", 0.8337, 0.5, 0.553], ["Ga", 0.9996, 0.8333, 0.5529], ["Ga", 0.9998, 0.3326, 0.5529], ["N", 0.0, 0.5, 0.5385], ["N", 0.1667, 0.8333, 0.5385], ["N", 0.0, 0.0, 0.5385], ["N", 0.1667, 0.3333, 0.5385], ["N", 0.3333, 0.6667, 0.5385], ["N", 0.3333, 0.1667, 0.5385], ["N", 0.5, 0.5, 0.5385], ["N", 0.6667, 0.8333, 0.5385], ["N", 0.5, 0.0, 0.5385], ["N", 0.6667, 0.3333, 0.5385], ["N", 0.8333, 0.6667, 0.5385], ["N", 0.8333, 0.1667, 0.5385], ["Ga", 0.0, 0.5, 0.496], ["Ga", 0.1667, 0.8333, 0.496], ["Ga", 0.0, 0.0, 0.496], ["Ga", 0.1667, 0.3333, 0.496], ["Ga", 0.3333, 0.6667, 0.496], ["Ga", 0.3333, 0.1667, 0.496], ["Ga", 0.5, 0.5, 0.496], ["Ga", 0.6667, 0.8333, 0.496], ["Ga", 0.5, 0.0, 0.496], ["Ga", 0.6667, 0.3333, 0.496], ["Ga", 0.8333, 0.6667, 0.496], ["Ga", 0.8333, 0.1667, 0.496], ["N", 0.1667, 0.6667, 0.4821], ["N", 0.3333, 1.0, 0.4821], ["N", 0.1667, 0.1667, 0.4821], ["N", 0.3333, 0.5, 0.4821], ["N", 0.5, 0.8333, 0.4821], ["N", 0.5, 0.3333, 0.4821], ["N", 0.6667, 0.6667, 0.4821], ["N", 0.8333, 1.0, 0.4821], ["N", 0.6667, 0.1667, 0.4821], ["N", 0.8333, 0.5, 0.4821], ["N", 0.0, 0.8333, 0.4821], ["N", 1.0, 0.3333, 0.4821], ["Ga", 0.1667, 0.6667, 0.4397], ["Ga", 0.3333, 1.0, 0.4397], ["Ga", 0.1667, 0.1667, 0.4397], ["Ga", 0.3333, 0.5, 0.4397], ["Ga", 0.5, 0.8333, 0.4397], ["Ga", 0.5, 0.3333, 0.4397], ["Ga", 0.6667, 0.6667, 0.4397], ["Ga", 0.8333, 1.0, 0.4397], ["Ga", 0.6667, 0.1667, 0.4397], ["Ga", 0.8333, 0.5, 0.4397], ["Ga", 0.0, 0.8333, 0.4397], ["Ga", 1.0, 0.3333, 0.4397], ["N", 0.0, 0.5, 0.4258], ["N", 0.1667, 0.8333, 0.4258], ["N", 0.0, 0.0, 0.4258], ["N", 0.1667, 0.3333, 0.4258], ["N", 0.3333, 0.6667, 0.4258], ["N", 0.3333, 0.1667, 0.4258], ["N", 0.5, 0.5, 0.4258], ["N", 0.6667, 0.8333, 0.4258], ["N", 0.5, 0.0, 0.4258], ["N", 0.6667, 0.3333, 0.4258], ["N", 0.8333, 0.6667, 0.4258], ["N", 0.8333, 0.1667, 0.4258], ["Ga", 0.0, 0.5, 0.3833], ["Ga", 0.1667, 0.8333, 0.3833], ["Ga", 0.0, 0.0, 0.3833], ["Ga", 0.1667, 0.3333, 0.3833], ["Ga", 0.3333, 0.6667, 0.3833], ["Ga", 0.3333, 0.1667, 0.3833], ["Ga", 0.5, 0.5, 0.3833], ["Ga", 0.6667, 0.8333, 0.3833], ["Ga", 0.5, 0.0, 0.3833], ["Ga", 0.6667, 0.3333, 0.3833], ["Ga", 0.8333, 0.6667, 0.3833], ["Ga", 0.8333, 0.1667, 0.3833], ["N", 0.1667, 0.6667, 0.3695], ["N", 0.3333, 1.0, 0.3695], ["N", 0.1667, 0.1667, 0.3695], ["N", 0.3333, 0.5, 0.3695], ["N", 0.5, 0.8333, 0.3695], ["N", 0.5, 0.3333, 0.3695], ["N", 0.6667, 0.6667, 0.3695], ["N", 0.8333, 1.0, 0.3695], ["N", 0.6667, 0.1667, 0.3695], ["N", 0.8333, 0.5, 0.3695], ["N", 0.0, 0.8333, 0.3695], ["N", 1.0, 0.3333, 0.3695], ["H", 0.3333, 1.0, 0.3473], ["H", 0.1667, 0.1667, 0.3473], ["H", 0.3333, 0.5, 0.3473], ["H", 0.5, 0.8333, 0.3473], ["H", 0.6667, 0.6667, 0.3473], ["H", 0.6667, 0.1667, 0.3473], ["H", 0.8333, 0.5, 0.3473], ["H", 0.0, 0.8333, 0.3473], ["H", 1.0, 0.3333, 0.3473], ["Ga", 0.9983, 0.5018, 0.9989], ["Ga", 0.1675, 0.8321, 0.0027], ["Ga", 0.0049, 0.0007, 0.0025], ["Ga", 0.1636, 0.3346, 0.9992], ["Ga", 0.333, 0.6643, 0.0004], ["Ga", 0.3357, 0.1673, 0.0021], ["Ga", 0.4947, 0.4944, 1.0], ["Ga", 0.6685, 0.8327, 0.9993], ["Ga", 0.5, 0.9972, 0.9998], ["Ga", 0.6631, 0.3285, 0.9994], ["Ga", 0.8336, 0.6691, 0.9991], ["Ga", 0.8331, 0.1671, 0.0015], ["N", 0.1674, 0.6652, 0.0141], ["N", 0.3351, 0.9984, 0.015], ["N", 0.1692, 0.1714, 0.0143], ["N", 0.3302, 0.4976, 0.0143], ["N", 0.502, 0.8318, 0.0135], ["N", 0.5009, 0.3335, 0.0147], ["N", 0.6634, 0.6638, 0.0128], ["N", 0.8346, 0.9983, 0.0138], ["N", 0.6654, 0.1636, 0.0144], ["N", 0.8293, 0.4992, 0.0126], ["N", 0.0001, 0.8316, 0.0153], ["N", 0.9995, 0.3368, 0.014], ["Ga", 0.1667, 0.6659, 0.0564], ["Ga", 0.3341, 0.9998, 0.0568], ["Ga", 0.1674, 0.1683, 0.0565], ["Ga", 0.3327, 0.4993, 0.0563], ["Ga", 0.5004, 0.8334, 0.056], ["Ga", 0.5007, 0.3339, 0.0565], ["Ga", 0.6662, 0.6661, 0.0557], ["Ga", 0.833, 0.9995, 0.0563], ["Ga", 0.6661, 0.1663, 0.0563], ["Ga", 0.8326, 0.4998, 0.0555], ["Ga", 0.9996, 0.8326, 0.057], ["Ga", 0.0006, 0.3346, 0.0561], ["N", 0.0, 0.5, 0.0702], ["N", 0.1667, 0.8333, 0.0702], ["N", 0.0, 0.0, 0.0702], ["N", 0.1667, 0.3333, 0.0702], ["N", 0.3333, 0.6667, 0.0702], ["N", 0.3333, 0.1667, 0.0702], ["N", 0.5, 0.5, 0.0702], ["N", 0.6667, 0.8333, 0.0702], ["N", 0.5, 0.0, 0.0702], ["N", 0.6667, 0.3333, 0.0702], ["N", 0.8333, 0.6667, 0.0702], ["N", 0.8333, 0.1667, 0.0702], ["Ga", 0.0, 0.5, 0.1127], ["Ga", 0.1667, 0.8333, 0.1127], ["Ga", 0.0, 0.0, 0.1127], ["Ga", 0.1667, 0.3333, 0.1127], ["Ga", 0.3333, 0.6667, 0.1127], ["Ga", 0.3333, 0.1667, 0.1127], ["Ga", 0.5, 0.5, 0.1127], ["Ga", 0.6667, 0.8333, 0.1127], ["Ga", 0.5, 0.0, 0.1127], ["Ga", 0.6667, 0.3333, 0.1127], ["Ga", 0.8333, 0.6667, 0.1127], ["Ga", 0.8333, 0.1667, 0.1127], ["N", 0.1667, 0.6667, 0.1266], ["N", 0.3333, 1.0, 0.1266], ["N", 0.1667, 0.1667, 0.1266], ["N", 0.3333, 0.5, 0.1266], ["N", 0.5, 0.8333, 0.1266], ["N", 0.5, 0.3333, 0.1266], ["N", 0.6667, 0.6667, 0.1266], ["N", 0.8333, 1.0, 0.1266], ["N", 0.6667, 0.1667, 0.1266], ["N", 0.8333, 0.5, 0.1266], ["N", 0.0, 0.8333, 0.1266], ["N", 1.0, 0.3333, 0.1266], ["Ga", 0.1667, 0.6667, 0.169], ["Ga", 0.3333, 1.0, 0.169], ["Ga", 0.1667, 0.1667, 0.169], ["Ga", 0.3333, 0.5, 0.169], ["Ga", 0.5, 0.8333, 0.169], ["Ga", 0.5, 0.3333, 0.169], ["Ga", 0.6667, 0.6667, 0.169], ["Ga", 0.8333, 1.0, 0.169], ["Ga", 0.6667, 0.1667, 0.169], ["Ga", 0.8333, 0.5, 0.169], ["Ga", 0.0, 0.8333, 0.169], ["Ga", 1.0, 0.3333, 0.169], ["N", 0.0, 0.5, 0.1829], ["N", 0.1667, 0.8333, 0.1829], ["N", 0.0, 0.0, 0.1829], ["N", 0.1667, 0.3333, 0.1829], ["N", 0.3333, 0.6667, 0.1829], ["N", 0.3333, 0.1667, 0.1829], ["N", 0.5, 0.5, 0.1829], ["N", 0.6667, 0.8333, 0.1829], ["N", 0.5, 0.0, 0.1829], ["N", 0.6667, 0.3333, 0.1829], ["N", 0.8333, 0.6667, 0.1829], ["N", 0.8333, 0.1667, 0.1829], ["Ga", 0.0, 0.5, 0.2254], ["Ga", 0.1667, 0.8333, 0.2254], ["Ga", 0.0, 0.0, 0.2254], ["Ga", 0.1667, 0.3333, 0.2254], ["Ga", 0.3333, 0.6667, 0.2254], ["Ga", 0.3333, 0.1667, 0.2254], ["Ga", 0.5, 0.5, 0.2254], ["Ga", 0.6667, 0.8333, 0.2254], ["Ga", 0.5, 0.0, 0.2254], ["Ga", 0.6667, 0.3333, 0.2254], ["Ga", 0.8333, 0.6667, 0.2254], ["Ga", 0.8333, 0.1667, 0.2254], ["N", 0.1667, 0.6667, 0.2393], ["N", 0.3333, 1.0, 0.2393], ["N", 0.1667, 0.1667, 0.2393], ["N", 0.3333, 0.5, 0.2393], ["N", 0.5, 0.8333, 0.2393], ["N", 0.5, 0.3333, 0.2393], ["N", 0.6667, 0.6667, 0.2393], ["N", 0.8333, 1.0, 0.2393], ["N", 0.6667, 0.1667, 0.2393], ["N", 0.8333, 0.5, 0.2393], ["N", 0.0, 0.8333, 0.2393], ["N", 1.0, 0.3333, 0.2393], ["H", 0.3333, 1.0, 0.2614], ["H", 0.1667, 0.1667, 0.2614], ["H", 0.3333, 0.5, 0.2614], ["H", 0.5, 0.8333, 0.2614], ["H", 0.6667, 0.6667, 0.2614], ["H", 0.6667, 0.1667, 0.2614], ["H", 0.8333, 0.5, 0.2614], ["H", 0.0, 0.8333, 0.2614], ["H", 1.0, 0.3333, 0.2614], ["O", 0.5362, 0.1024, 0.7994], ["O", 0.1784, 0.6962, 0.9124], ["O", 0.2796, 0.9127, 0.699], ["Ti", 0.5641, 0.9157, 0.8669], ["Nb", 0.854, 0.4725, 0.7729], ["Ti", 0.303, 0.3258, 0.869], ["O", 0.8909, 0.9579, 0.8548], ["O", 0.4344, 0.2731, 0.8712], ["Ti", 0.3583, 0.3596, 0.6681], ["O", 0.0389, 0.495, 0.6472], ["O", 0.9412, 0.7689, 0.8532], ["O", 0.9582, 0.6716, 0.776], ["Ti", 0.5714, 0.3623, 0.7232], ["Ti", 0.5389, 0.2544, 0.7856], ["O", 0.0656, 0.9593, 0.8054], ["O", 0.6816, 0.3219, 0.7546], ["O", 0.3453, 0.2178, 0.6479], ["Ti", 0.6012, 0.6578, 0.7618], ["O", 0.1629, 0.1631, 0.8556], ["O", 0.4935, 0.9808, 0.9593], ["O", 0.208, 0.827, 0.645], ["O", 0.8894, 0.5803, 0.902], ["O", 0.7236, 0.0332, 0.7735], ["O", 0.2376, 0.5463, 0.8161], ["Ti", 0.4104, 0.1025, 0.8803], ["O", 0.2384, 0.6952, 0.7461], ["O", 0.8485, 0.7157, 0.9602], ["Nb", 0.0333, 0.6715, 0.9313], ["Ti", 0.9257, 0.2803, 0.7228], ["Ti", 0.8179, 0.9871, 0.6649], ["O", 0.5681, 0.8042, 0.7442], ["O", 0.2019, 0.3645, 0.649], ["O", 0.6569, 0.6689, 0.6935], ["O", 0.5464, 0.9012, 0.9054], ["O", 0.7566, 0.767, 0.9018], ["O", 0.6221, 0.281, 0.9612], ["Ti", 0.5063, 0.7904, 0.9373], ["Ti", 0.4226, 0.656, 0.8273], ["Ti", 0.8012, 0.629, 0.6872], ["O", 0.2317, 0.834, 0.8072], ["O", 0.6285, 0.5232, 0.7467], ["O", 0.0348, 0.0082, 0.9628], ["Ti", 0.143, 0.7578, 0.72], ["O", 0.9374, 0.1443, 0.7412], ["Nb", 0.3766, 0.6745, 0.7268], ["O", 0.7166, 0.4478, 0.6976], ["O", 0.413, 0.4855, 0.8462], ["O", 0.1857, 0.9126, 0.7482], ["O", 0.7695, 0.1898, 0.7012], ["O", 0.4971, 0.9982, 0.651], ["O", 0.4958, 0.5148, 0.6476], ["O", 0.4703, 0.6392, 0.9175], ["O", 0.3121, 0.0399, 0.9147], ["Ti", 0.6406, 0.1663, 0.6722], ["O", 0.5177, 0.1664, 0.7017], ["O", 0.9159, 0.0442, 0.9206], ["O", 0.4377, 0.2995, 0.8106], ["Ti", 0.1766, 0.9887, 0.9435], ["O", 0.704, 0.5673, 0.8538], ["O", 0.8497, 0.1784, 0.9623], ["O", 0.4212, 0.3448, 0.7034], ["O", 0.6701, 0.299, 0.6478], ["O", 0.4802, 0.8011, 0.8017], ["Ti", 0.4975, 0.1347, 0.9412], ["O", 0.564, 0.1651, 0.9037], ["Ti", 0.8676, 0.2574, 0.8705], ["Ti", 0.7702, 0.7753, 0.862], ["Ti", 0.3354, 0.8298, 0.6676], ["Ti", 0.782, 0.9577, 0.7431], ["O", 0.15, 0.3444, 0.9584], ["O", 0.2695, 0.3636, 0.9058], ["O", 0.3578, 0.5417, 0.6923], ["O", 0.1624, 0.8366, 0.9621], ["O", 0.0353, 0.3245, 0.8514], ["Ti", 0.0606, 0.9771, 0.8449], ["Ti", 0.2522, 0.8199, 0.8457], ["O", 0.2084, 0.6643, 0.6934], ["O", 0.3475, 0.6771, 0.6468], ["O", 0.4477, 0.4554, 0.9612], ["O", 0.9688, 0.7062, 0.7083], ["Ti", 0.1055, 0.848, 0.784], ["O", 0.7889, 0.8142, 0.7595], ["O", 0.6096, 0.7802, 0.8514], ["O", 0.9433, 0.4405, 0.742], ["O", 0.2089, 0.9466, 0.8615], ["O", 0.9405, 0.4187, 0.7999], ["O", 0.6773, 0.8378, 0.9577], ["O", 0.7864, 0.1233, 0.648], ["O", 0.4851, 0.8051, 0.6929], ["Ti", 0.0647, 0.4755, 0.8304], ["O", 0.8338, 0.6532, 0.6496], ["O", 0.3507, 0.656, 0.9606], ["O", 0.6648, 0.828, 0.6466], ["O", 0.6937, 0.4347, 0.8019], ["O", 0.4458, 0.9878, 0.8556], ["Ti", 0.5633, 0.4707, 0.8244], ["O", 0.5659, 0.6104, 0.8017], ["Ti", 0.3378, 0.4834, 0.9382], ["Ti", 0.9782, 0.2213, 0.9362], ["Ti", 0.527, 0.6825, 0.6723], ["O", 0.4024, 0.5564, 0.7505], ["O", 0.9314, 0.3004, 0.9076], ["Ti", 0.165, 0.4954, 0.6708], ["O", 0.3348, 0.1351, 0.9629], ["O", 0.726, 0.0819, 0.8619], ["O", 0.9704, 0.0025, 0.6484], ["O", 0.8029, 0.9489, 0.7023], ["O", 0.0271, 0.8584, 0.9187], ["O", 0.4632, 0.9697, 0.7454], ["O", 0.3689, 0.742, 0.8557], ["Nb", 0.8584, 0.8602, 0.9342], ["Ti", 0.5457, 0.9604, 0.7799], ["O", 0.422, 0.206, 0.7519], ["Ti", 0.3817, 0.0513, 0.7289], ["Ti", 0.8817, 0.5797, 0.8637], ["O", 0.0784, 0.6345, 0.8494], ["O", 0.0714, 0.3664, 0.6984], ["O", 0.8431, 0.3965, 0.8557], ["O", 0.001, 0.5392, 0.9602]]}, "definitions": "The barrier for holes is the channel's valence edge less the insulator's, and that for electrons is the insulator's conduction edge less the channel's. By our own rule, the glass's valence edge passes over one filled level for every 20 anions, which in oxides usually puts it 0.2 to 0.7 eV under the highest, and with nitrogen can put it further. Its conduction edge passes over up to as many empty levels that are spread over fewer than ten atoms.", "run_times": ["r²SCAN and HSE06 on the channel's crystal (4 atoms): 11 s on 16 vCPUs (Intel Xeon).", "melt, quench and vibrations of the glass with PET-MAD, 6 runs (107 atoms): 1,034 to 2,140 s each on 4 vCPUs (AMD EPYC, Intel Xeon).", "r²SCAN relaxation of the glass in the DFT code, 6 runs (107 atoms): 153 to 2,472 s each on 16 vCPUs (AMD EPYC, Intel Xeon).", "levels of the glass in the DFT code, once with HSE06 and twice with dielectric-dependent PBE0, 6 runs (107 atoms): 268 to 558 s each on 16 vCPUs (AMD EPYC, Intel Xeon).", "melt and quench of the insulator on the channel with PET-MAD, 10 runs (287 atoms): 1,084 to 1,875 s each on 16 vCPUs (AMD EPYC).", "r²SCAN relaxation of the stack in the DFT code, 10 runs (377 atoms): 315 to 702 s each on 16 vCPUs (AMD EPYC, Intel Xeon)."]}